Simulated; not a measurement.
{"conductor": "CoAl (CsCl type)", "space_group": "Pm-3m (221)", "shape": "a free-standing (110) film", "atoms_in_the_bare_cut's_repeat": "Al6Co6", "cover_on_the_upper_face": "O", "nominal_thickness_nm_at_PBEsol's_lattice": 1.2, "series": ["The (110) films of CoAl (CsCl type), with O on the upper face", "Covers on the 1.20 nm (110) film of CoAl (CsCl type)"], "about": "The ballistic conductance counts the channels that are open along the current, with the atoms at rest. It's the most that this perfect periodic structure could pass, with ideal contacts, and isn't a resistivity: a real line conducts far less once it's longer than a mean free path, and roughness can scatter its surface's states most.", "method": "Plane-wave PAW DFT in VASP, in PBEsol, r²SCAN and RPBE, at 450 eV, with the datasets O, Al and Co, about 13 Å of vacuum and no dipole correction. The structure is PBEsol's, and in r²SCAN and RPBE it's scaled evenly to that method's own bulk volume, without being relaxed again. The self-consistent run, which gives the work function, has a Gaussian smearing of 0.06 eV, and k-points that span 60 Å or more. In its fixed potential we took the bands and their slopes at 1488 k-points in PBEsol, on a mesh that is 3 times as fine near the Fermi level. Our own script then continued each level linearly across its cell of that mesh, found the chemical potential at 300 K, and averaged the number of open channels over the electrons' energies. The bulk's values are calculated likewise, along the same direction. The nominal thickness is that of a layer that holds the conductor's atoms at the bulk's mean volume for an atom. The adsorption energy is over the bare film and half of a molecule of O2, at 0 K and with no zero-point energy, so a negative one binds. 1 fΩ m² is 10⁻¹⁵ Ω m², and one quantum is 77.5 µS.", "structure_found_by": "It's a flat cut through the crystal. It keeps PBEsol's bulk lattice along its plane, in the shortest repeat. PBEsol relaxed all its atoms, both as cut and from a shaken start with no symmetry. The shaken one ended no lower, to within 5 meV, so PBEsol then relaxed the other. Longer repeats and other packings weren't searched, so it needn't be the lowest form, and a real film might reconstruct or break up. One O atom in each repeat was then set on the upper face at 6 places in turn, and the whole film was shaken and relaxed in PBEsol. Those ended up to 0.62 eV apart, and PBEsol relaxed the lowest, in any symmetry that it nearly had and that cost it no energy. Other coverages, other orders and starts beneath the face weren't tried. The cover has one atom in each repeat of the bare film, or 8.9 per nm². It's perfectly ordered, so it changes the bands but scatters nothing. Its atoms lie 2.8 Å apart, in rows that are 4.0 Å apart and run at 0° to [001] and 90° to [1-10]. PBEsol's relaxation has 0.1 eV of smearing, and k-points that span 40 Å or more. With those it also tried a start with parallel moments and one with mixed signs. No moment of 0.1 μB stayed that lowers the cell by 3 meV, so the final runs start with no spin.", "tests": "Our sums gave free electrons' exact conductance within 1% in one, two and three dimensions, but they can miscount at a node or a small gap, usually upwards, unless the mesh there is very fine. Several metals' bulk conductances are within about 1% of those that a second code, our DFT code, gave by another method, and CoSi's and CuAl2's within 3%. A finer mesh moved most tested bulks' by at most about 1%. In seven films, of Cu, Ru, Mo, NiAl, MoP, CoSi and NbAs, a cutoff of 600 eV, 5 Å more vacuum, denser k-points or a finer mesh for the bands moved r²SCAN's conductance by at most 1.1%, its excess energy by 0.4% and its work function by 0.03 eV (0.7%). ", "lab_check": "The conductance hasn't been checked against measurements. The work functions missed our check, on 24 clean faces of ten elements, in films of 1.5 nm or more, against Derry, Kern and Worth's recommended values (as arXiv:1902.07811 quotes them). On average r²SCAN's were 0.28 eV (5.9%) off, PBEsol's 0.20 eV (4.2%) and RPBE's 0.41 eV (8.7%), mostly too low, where our mark was 5%. Their changes between faces were 38 to 43% off, against a mark of 35%, though about 89% had the right sign.", "results": {"PBEsol": {"ballistic_conductance_along": {"[001]": {"in_quanta_of_2e2_over_h_per_nm_of_width": 10.8, "per_area_of_the_cross_section_per_fOhm_m2": 0.699, "the_bulk's_per_fOhm_m2": 0.486, "over_the_bulk's": 1.44, "over_the_bare_film's": 1.08, "quanta_with_the_chemical_potential_shifted_by_eV": {"-0.2": 10.8, "-0.1": 11.3, "+0.1": 10.2, "+0.2": 9.53}, "conductivity_over_the_bulk's_if_all_states_had_one_lifetime": 0.969}, "[1-10]": {"in_quanta_of_2e2_over_h_per_nm_of_width": 4.52, "per_area_of_the_cross_section_per_fOhm_m2": 0.292, "the_bulk's_per_fOhm_m2": 0.436, "over_the_bulk's": 0.67, "over_the_bare_film's": 0.7, "quanta_with_the_chemical_potential_shifted_by_eV": {"-0.2": 5.8, "-0.1": 5.09, "+0.1": 4.67, "+0.2": 5.21}, "conductivity_over_the_bulk's_if_all_states_had_one_lifetime": 0.348}}, "density_of_states_at_the_chemical_potential_per_eV_and_atom_of_the_conductor": 0.547, "the_bulk's_density_of_states": 0.343, "mean_of_the_two_faces'_work_functions_eV": 5.4, "adsorption_energy_eV_per_atom": -3.38}, "r²SCAN": {"lengths_scaled_by": 0.9994, "ballistic_conductance_along": {"[001]": {"in_quanta_of_2e2_over_h_per_nm_of_width": 10.5, "per_area_of_the_cross_section_per_fOhm_m2": 0.682, "the_bulk's_per_fOhm_m2": 0.416, "over_the_bulk's": 1.64, "over_the_bare_film's": 1.0, "quanta_with_the_chemical_potential_shifted_by_eV": {"-0.2": 10.3, "-0.1": 10.7, "+0.1": 9.39, "+0.2": 9.39}, "conductivity_over_the_bulk's_if_all_states_had_one_lifetime": 1.21}, "[1-10]": {"in_quanta_of_2e2_over_h_per_nm_of_width": 4.43, "per_area_of_the_cross_section_per_fOhm_m2": 0.287, "the_bulk's_per_fOhm_m2": 0.379, "over_the_bulk's": 0.756, "over_the_bare_film's": 0.681, "quanta_with_the_chemical_potential_shifted_by_eV": {"-0.2": 5.49, "-0.1": 5.09, "+0.1": 4.1, "+0.2": 4.43}, "conductivity_over_the_bulk's_if_all_states_had_one_lifetime": 0.422}}, "density_of_states_at_the_chemical_potential_per_eV_and_atom_of_the_conductor": 0.478, "the_bulk's_density_of_states": 0.299, "mean_of_the_two_faces'_work_functions_eV": 5.4, "adsorption_energy_eV_per_atom": -3.53}, "RPBE": {"lengths_scaled_by": 1.0172, "ballistic_conductance_along": {"[001]": {"in_quanta_of_2e2_over_h_per_nm_of_width": 10.6, "per_area_of_the_cross_section_per_fOhm_m2": 0.676, "the_bulk's_per_fOhm_m2": 0.467, "over_the_bulk's": 1.45, "over_the_bare_film's": 1.07, "quanta_with_the_chemical_potential_shifted_by_eV": {"-0.2": 10.4, "-0.1": 11.0, "+0.1": 9.9, "+0.2": 9.15}, "conductivity_over_the_bulk's_if_all_states_had_one_lifetime": 0.978}, "[1-10]": {"in_quanta_of_2e2_over_h_per_nm_of_width": 4.44, "per_area_of_the_cross_section_per_fOhm_m2": 0.282, "the_bulk's_per_fOhm_m2": 0.419, "over_the_bulk's": 0.674, "over_the_bare_film's": 0.697, "quanta_with_the_chemical_potential_shifted_by_eV": {"-0.2": 5.67, "-0.1": 5.11, "+0.1": 4.57, "+0.2": 5.2}, "conductivity_over_the_bulk's_if_all_states_had_one_lifetime": 0.351}}, "density_of_states_at_the_chemical_potential_per_eV_and_atom_of_the_conductor": 0.584, "the_bulk's_density_of_states": 0.374, "mean_of_the_two_faces'_work_functions_eV": 5.21, "adsorption_energy_eV_per_atom": -2.99}}, "agreement_on_the_conductance_per_area": {"[001]": {"range_across_methods_as_percent_of_their_mean": 3, "it_is": "above the bulk's in every method"}, "[1-10]": {"range_across_methods_as_percent_of_their_mean": 3, "it_is": "below the bulk's in every method"}}, "inside_the_film": {"about": "In PBEsol. The shares of the conductance along [001] weigh each state by its projections on the atoms' spheres, which favour d orbitals.", "layers": 6, "spacings_of_the_top_layers_in_the_bulk_and_here_A": [[1.996, 2.051], [1.996, 1.991], [1.996, 1.998]], "the_cover": {"atoms_per_nm2": 8.9, "height_over_the_conductor's_highest_atom_A": 0.86, "bonds_within_1.25_times_its_shortest_A": {"Al": [1.8, 1.8], "Co": [1.88]}, "percent_of_the_conductance": 3.7}, "percent_of_the_conductance_by_layer_from_the_top": [["AlCo", 26.8], ["AlCo", 17.7], ["AlCo", 9.2], ["AlCo", 8.8], ["AlCo", 12.0], ["AlCo", 21.9]]}, "structure_in_PBEsol": {"repeat_A": [[2.8232, 0.0, 0.0], [0.0, 3.9926, 0.0]], "currents'_directions": {"[001]": [1.0, 0.0, 0.0], "[1-10]": [0.0, 1.0, 0.0]}, "atoms_A": [["Al", 1.515, -0.02, 7.444], ["Co", 0.103, 1.978, 7.641], ["Al", 1.515, 1.97, 9.549], ["Co", 0.103, -0.027, 9.562], ["Al", 1.515, -0.03, 11.53], ["Co", 0.103, 1.966, 11.561], ["Al", 1.515, 1.965, 13.565], ["Co", 0.103, -0.036, 13.521], ["Al", 1.515, -0.015, 15.5], ["Co", 0.103, 1.959, 15.568], ["Al", 1.515, 1.838, 17.815], ["Co", 0.103, -0.112, 17.355], ["O", 0.103, 2.543, 18.675]]}, "run_times": ["PBEsol relaxation of a bulk crystal, in VASP (2 atoms): 5 s on 16 vCPUs (AMD EPYC).", "PBEsol bands of a bulk crystal, in VASP (2 atoms): 82 s on 16 vCPUs (AMD EPYC).", "r²SCAN relaxation of a bulk crystal, in VASP, 2 runs (2 atoms): 16 to 30 s each on 16 vCPUs (AMD EPYC).", "r²SCAN bands of a bulk crystal, in VASP (2 atoms): 194 s on 16 vCPUs (AMD EPYC).", "RPBE relaxation of a bulk crystal, in VASP, 2 runs (2 atoms): 6 to 12 s each on 16 vCPUs (AMD EPYC).", "RPBE bands of a bulk crystal, in VASP (2 atoms): 70 s on 16 vCPUs (AMD EPYC).", "PBEsol relaxation of a film, in VASP, 11 runs (12 to 13 atoms): 88 to 1,064 s each on 16 vCPUs (AMD EPYC, Intel Xeon).", "PBEsol single point of a film, in VASP, 5 runs (12 to 13 atoms): 142 to 526 s each on 16 vCPUs (AMD EPYC, Intel Xeon).", "PBEsol bands of a film, in VASP, 2 runs (12 to 13 atoms): 1,758 to 2,221 s each on 16 vCPUs (AMD EPYC, Intel Xeon).", "PBEsol single point of a bulk crystal, in VASP (2 atoms): 19 s on 16 vCPUs (AMD EPYC).", "r²SCAN bands of a film, in VASP, 2 runs (12 to 13 atoms): 3,687 to 8,408 s each on 16 vCPUs (AMD EPYC).", "r²SCAN single point of a bulk crystal, in VASP (2 atoms): 67 s on 16 vCPUs (AMD EPYC).", "RPBE bands of a film, in VASP, 2 runs (12 to 13 atoms): 1,917 to 2,555 s each on 16 vCPUs (Intel Xeon).", "RPBE single point of a bulk crystal, in VASP (2 atoms): 67 s on 16 vCPUs (AMD EPYC).", "PBEsol relaxation of a film, in VASP, which ended unfinished, 2 runs (13 atoms): 1,118 to 1,814 s each on 16 vCPUs (AMD EPYC, Intel Xeon).", "PBEsol relaxation of a molecule, in VASP, 2 runs (2 atoms): 14 to 30 s each on 16 vCPUs (AMD EPYC).", "PBEsol single point of a molecule, in VASP (2 atoms): 14 s on 16 vCPUs (AMD EPYC).", "r²SCAN single point of a film, in VASP (12 atoms): 340 s on 16 vCPUs (AMD EPYC).", "r²SCAN relaxation of a molecule, in VASP, 2 runs (2 atoms): 24 to 63 s each on 16 vCPUs (AMD EPYC).", "r²SCAN single point of a molecule, in VASP (2 atoms): 34 s on 16 vCPUs (AMD EPYC).", "RPBE single point of a film, in VASP (12 atoms): 124 s on 16 vCPUs (AMD EPYC).", "RPBE relaxation of a molecule, in VASP, 2 runs (2 atoms): 17 to 28 s each on 16 vCPUs (AMD EPYC).", "RPBE single point of a molecule, in VASP (2 atoms): 13 s on 16 vCPUs (AMD EPYC)."]}